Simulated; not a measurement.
{"formula": "CaMgIr", "space_group": "Pnma", "property": "Mössbauer parameters", "of": {"nucleus": "193Ir"}, "method": {"name": "r²SCAN", "program": "dft", "known_error": "These runs use's own PAW data, which differ from the ground state's."}, "notes": ["Spin–orbit coupling is left out, which can move the gradients at and beside Ir. In our tests it moved some heavy elements' by next to nothing, and Bi's in Bi₂Se₃ by over half."], "values": {"sites": {"Ir": {"isomer_shift_mm_per_s": 1.6, "quadrupole_splitting_mm_per_s": -1.39, "Vzz_1e21_V_per_m2": -9.03, "asymmetry": 0.03, "Vzz_axis": "towards a neighbouring Mg"}}}, "structure": {"cell": {"a": 7.177, "b": 4.171, "c": 8.297}, "sites": [["Ca", "4c", 0.0285, 0.25, 0.1729], ["Mg", "4c", 0.1387, 0.25, 0.5589], ["Ir", "4c", 0.2708, 0.25, 0.8699]], "relaxed_in": "r²SCAN", "starting_structure": "a calculated one from the Alexandria database"}, "ground_state": {"method": "r²SCAN", "program": "dft", "energy_above_hull_meV_per_atom": 63, "magnetic_order": "none"}, "notes_on_the_results": {"notes": ["The parameters are for atoms at rest. Velocities are for the γ ray of 73 keV. The splitting has the sign of eQVzz, for the ground level's tabulated quadrupole moment Q of +751 mb (Stone, IAEA, INDC(NDS)-0833, 2021).", "By Löwdin's projections in the DFT code, Ir's d orbitals hold 8.67 electrons, and dxy + dx²−y² − (dxz + dyz)/2 − dz² is −0.01, with z along the axis of Vzz. These counts move charge from anions to cations, so they compare only between sites with like neighbours, and to about 0.03 electron. A positive imbalance makes Vzz more positive, but uneven p orbitals, which aren't counted, often outweigh it.", "The isomer shift is against Ir metal, from the density at the nucleus by a straight line that is fitted to the measured shifts of 7 sites. So few sites make the known error itself unsure, and five of them are complex ions, which we calculated in salts of our own choice."]}, "run_times": {"this_property": ["r²SCAN single point with electric field gradients (12 atoms, 756 k-points): 1.8 min on 4 vCPUs (Intel Xeon).", "r²SCAN single point with electric field gradients on a coarser k-mesh as a check (12 atoms, 360 k-points): 52 s on 4 vCPUs (Intel Xeon).", "r²SCAN single point (12 atoms, 360 k-points): 10 s on 16 vCPUs (AMD EPYC).", "Together these used 13 vCPU-minutes."]}}